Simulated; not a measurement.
{"step": "Ru(dmbd)(CO)* → Ru(CO)* + dmbd*", "abbreviations": {"dmbd": "2,3-dimethylbutadiene, C6H10"}, "face": "Ru(10-11)", "about": "Part of a network of reactions for the thermal atomic layer deposition of Ru on itself. The slab was cut from the crystal at rev-vdW-DF2's lattice (a = 2.711, c = 4.276 Å), and is 6.5 Å thick, with its lowest 50% of atoms held. In rev-vdW-DF2 its surface energy is 10% above that of the lowest face that was tried, (0001). In rev-vdW-DF2's tests of this slab with Cl, CO and an adatom, a finer k-mesh than the energies' moved an energy of adsorption by up to 0.02 eV (1.0%), a wider cell (where the site was the same) by 0.008 eV (0.4%), and more held layers by 0.09 eV (4.8%), where the percentages are of those energies' mean size.", "method": "Plane-wave PAW DFT in our DFT code. rev-vdW-DF2 made the structures and vibrations, from starts that learned potentials proposed, and r²SCAN+rVV10, optB88-vdW and RPBE are single points on those structures. optB88-vdW is close kin to rev-vdW-DF2, so their agreement shows little, and RPBE has no dispersion, so it binds large fragments too weakly. A star marks what is adsorbed. Each fragment is alone in its cell on a clean face, where a film that grows is crowded and rough. Energies are electronic, with no zero-point energy unless they say so. The slab is Ru56, with its lowest 28 atoms held, in a cell of 0.93 nm² by 25 Å, with a dipole correction. Its k-mesh is 2×2 shifted for structures and 3×3 for energies, which are extrapolated from a Gaussian smearing of 0.2 eV. Each energy had a search for lower electronic states. rev-vdW-DF2's also tested for a magnet, and the other methods have spin only where it found one. Wavenumbers are with the slab held still, so by the reduced mass the stretch of a bond to one of its atoms is too low, by up to about half where that atom is much the lighter. Reactants and products are each at their lowest found, and apart, from runs that aren't among those timed here. Atoms count as bonded within 1.22 times the sum of their covalent radii plus 0.1 Å, and hollows of different stacking aren't told apart.", "search": "The learned potential PET-MAD began 32 scans, and refined the lowest, which it also tried at 24 other places. Another learned potential climbed from 32 copies of the lowest tops. DFT tried 2 of the lowest paths, and a lower one may exist. Moves between sites and conformers are taken to be faster than the step. One calculator jumped between all these structures, which is the likely cause of any warning on its trajectory's energy.", "known_errors": ["Against 15 barriers of small molecules on Ru, Rh, Ir and NiAl, derived from measurements (three are those of functionals that match molecular beams, one of them RPBE), the mean absolute error was 0.41 eV (46% of the mean size) in rev-vdW-DF2, 0.50 (55%) in r²SCAN+rVV10, 0.35 (39%) in optB88-vdW and 0.16 (18%) in RPBE. On average rev-vdW-DF2 put the 7 from the gas 0.56 eV (77%) too low, the 5 splittings on the surface 0.29 eV (31%) too low and the 3 recombinations 0.28 eV (22%) too high. In rev-vdW-DF2, 29 differences between them of over 0.2 eV (0.87 on average) were 58% off, and 86% had the right sign. So rev-vdW-DF2 missed our pass mark (0.2 eV and 25%, with differences under 50% off and 85% right in sign). RPBE met it. Trends between faces are barely tested. No measured case had a halogen, a precursor or a large ligand, or was on Mo or a silicide.", "In all 26 whole reactions that were checked against tabulated enthalpies (of metal halides, carbonyls and RuO₄), all four methods put the way from the gaseous precursor to the film too far uphill, by a mean 1.6 to 1.9 eV a molecule (47% to 57% of the mean size). Their spread doesn't show this error, and how it's shared among the steps is unknown.", "A random 162 steps were searched again on PET-MAD alone, about three times as hard and from another seed. In rev-vdW-DF2 its top was over 0.1 eV lower (about 14% of a typical barrier) in 24, and that much higher in 11. Only 10 of the lower ones were converged saddles that lead to the products, and those were at most 0.5 eV lower.", "As a test of the program alone, VASP made r²SCAN+rVV10 single points on the same structures for 1099 steps of smaller fragments without spin. Its barriers differed from our DFT code's by a mean 0.004 eV (0.6% of their mean size), and by at most 0.03."], "outcome": "On the lowest proposed path DFT found no saddle, and its products relaxed straight back to the reactants. The path may rise further, so the barrier is a lower bound for it. The top is no stationary point: DFT relaxed it with its reacting coordinates held where PET-MAD's path was highest, and with springs on any other bond within the adsorbate that was about to part.", "top_above_the_reactants_eV": {"rev-vdW-DF2": 1.06, "r²SCAN+rVV10": 1.15, "optB88-vdW": 0.96, "RPBE": 1.09, "range": "0.19 eV, 18% of their mean size (0.19 eV without RPBE)"}, "reaction_energy_eV": {"rev-vdW-DF2": -0.06, "r²SCAN+rVV10": -0.03, "optB88-vdW": -0.08, "RPBE": -0.09, "range": "0.06 eV, of values near zero (0.05 eV without RPBE)", "signs": "too near zero to tell"}, "rates": {"about": "By transition-state theory, at kT/h over the highest in free energy of the top and the two sides, with no tunnelling, diffusion or count of equivalent paths. Where two fragments meet, a constant is per site, and is to be multiplied by both coverages. The adsorbate's atoms vibrate harmonically on a rigid slab, with imaginary modes and those under 50 cm⁻¹ raised to that, which understates the entropy of what is loosely bound.", "°C": [200, 300, 400], "forward": {"rev-vdW-DF2_zero_point_change_to_the_top_eV": -0.04, "rev-vdW-DF2_prefactor_over_the_top_at_300_°C_per_s": "6.9e+12", "log10_rate_constant_per_s": {"rev-vdW-DF2": [1.9, 3.9, 5.2], "r²SCAN+rVV10": [1.0, 3.1, 4.6], "optB88-vdW": [2.9, 4.7, 5.9], "RPBE": [1.6, 3.6, 5.0], "range": [1.9, 1.6, 1.3], "range_without_RPBE": [1.9, 1.6, 1.3]}}, "backward": {"rev-vdW-DF2_zero_point_change_to_the_top_eV": -0.04, "rev-vdW-DF2_prefactor_over_the_top_at_300_°C_per_s": "4.7e+12", "log10_rate_constant_per_s": {"rev-vdW-DF2": [1.1, 3.1, 4.6], "r²SCAN+rVV10": [0.5, 2.7, 4.2], "optB88-vdW": [1.9, 3.8, 5.2], "RPBE": [0.5, 2.7, 4.2], "range": [1.4, 1.1, 1.0], "range_without_RPBE": [1.4, 1.1, 1.0]}}}, "in_rev-vdW-DF2": {"apart": {"Ru(dmbd)(CO)*": "Ru to 4 Ru; C to 1 Ru; C to 3 Ru; C to 2 Ru; O to 1 Ru", "Ru(CO)*": "Ru to 4 Ru; C to 3 Ru", "dmbd*": "C to 2 Ru (×2); C to 1 Ru (×2)"}, "along_the_path": {"before": {"eV_against_the_top_on_the_structures_mesh": -0.1, "parting_Ru1–C14_Å": 2.51, "bonded": "Ru to 3 Ru; C to 2 Ru; C to 1 Ru (×4)"}, "top": {"eV_against_the_top_on_the_structures_mesh": 0.0, "parting_Ru1–C14_Å": 3.24, "bonded": "Ru to 3 Ru; C to 2 Ru; C to 1 Ru (×4)"}}, "at_the_top": {"bonds_to_the_slab_Å": {"Ru1–Ru(s)": [2.39, 2.49, 2.59], "C2–Ru(s)": [2.2, 2.42], "C5–Ru(s)": [2.12], "C10–Ru(s)": [2.37], "C11–Ru(s)": [2.16], "C18–Ru(s)": [1.98]}, "own_bonds_Å": {"C2–C5": 1.45, "C5–C6": 1.51, "C5–C10": 1.47, "C10–C11": 1.46, "C10–C14": 1.51, "Ru1–C18": 2.01, "C18–O19": 1.2}, "bader_charge_e": -0.75, "bader_charges_e": {"Ru1": 0.14, "C2": -0.23, "C5": -0.09, "C6": 0.01, "C10": -0.08, "C11": -0.22, "C14": 0.03, "C18": 0.66, "O19": -1.1}, "work_function_eV": {"clean": 5.2, "with_it": 4.34}, "d_band_centre_of_the_bonded_atoms_when_clean_eV": -1.37, "largest_move_of_a_slab_atom_Å": 0.19, "wavenumbers_cm-1": "59 79 85 90 95 115 152 174 184 201 209 221 284 308 343 375 395 407 426 431 436 499 546 603 672 691 871 923 938 963 967 982 985 1005 1125 1191 1248 1309 1313 1351 1357 1376 1382 1396 1404 1426 1723 2637 2695 2743 2856 2917 2919 2996 2998 3017 3025", "structure_Å": "Ru1 0.00 0.00 1.89; C2 -3.44 -1.55 1.91; H3 -2.40 -1.45 2.21; H4 -3.83 -2.58 2.12; C5 -4.42 -0.50 2.15; C6 -5.77 -0.91 2.69; H7 -6.11 -1.86 2.22; H8 -5.67 -1.12 3.77; H9 -6.56 -0.17 2.55; C10 -3.97 0.89 2.15; C11 -4.94 1.95 1.85; H12 -4.93 2.86 2.47; H13 -6.01 1.59 1.78; C14 -2.77 1.30 2.97; H15 -2.37 2.29 2.69; H16 -3.04 1.32 4.04; H17 -1.94 0.56 2.87; C18 0.87 -1.79 2.15; O19 1.02 -2.40 3.17; Ru(s) -1.14 -0.27 -0.31; Ru(s) 1.06 1.11 0.06; Ru(s) 1.05 -1.66 0.19; Ru(s) -3.82 -0.32 0.12; Ru(s) -3.83 -3.02 0.02; Ru(s) -3.84 2.44 0.06"}}, "run_times": ["a search for a fragment's poses with the learned potential PET-MAD (75 atoms): 920 s on 16 vCPUs (AMD EPYC).", "a search for a step's saddles with the learned potential PET-MAD (75 atoms): 1,478 s on 16 vCPUs (AMD EPYC).", "rev-vdW-DF2 search for a saddle and its ends in our DFT code, with the learned potential PET-MAD choosing the steps, 2 runs (75 atoms): 455 to 1,639 s each on 16 vCPUs (AMD EPYC, Intel Xeon).", "rev-vdW-DF2 relaxation of a slab in our DFT code (56 atoms): 27 s on 16 vCPUs (AMD EPYC).", "rev-vdW-DF2 single point on a slab in our DFT code, with a search for lower electronic states, 3 runs (56 to 75 atoms): 19 to 386 s each on 16 vCPUs (AMD EPYC).", "r²SCAN+rVV10 single point on a slab in our DFT code, with a search for lower electronic states, 2 runs (56 to 75 atoms): 107 to 141 s each on 16 vCPUs (AMD EPYC).", "optB88-vdW single point on a slab in our DFT code, with a search for lower electronic states, 2 runs (56 to 75 atoms): 68 to 135 s each on 16 vCPUs (Intel Xeon).", "RPBE single point on a slab in our DFT code, with a search for lower electronic states, 2 runs (56 to 75 atoms): 29 to 39 s each on 16 vCPUs (AMD EPYC).", "searches for saddles and their ends with a learned potential, and not DFT (75 atoms): 27 s on one shared H100.", "rev-vdW-DF2 force constants of an adsorbate by finite differences in our DFT code, 4 runs (75 atoms): 357 to 698 s each on 16 vCPUs (AMD EPYC, Intel Xeon)."]}